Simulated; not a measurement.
{"formula": "Hf27P16", "space_group": "Immm", "property": "magnetic ground state among collinear orders", "method": {"name": "r²SCAN", "program": "dft", "known_error": "On metals with no moment on V to Ni or in an f shell in our tests, it told rightly whether a magnet has a net moment or is an antiferromagnet in 4 of 7, gave moments to 7 of 18 that have no magnetic order, and made weak magnets' moments several times too large. Its competing phases and elements may have used any of our builds. Put on one zero, their energies agreed within 0.13 meV per atom in nine of ten, but about one magnetic run in fifty ended in another state."}, "notes": ["The moments are spins alone, and a site's is that within a sphere whose radius is about 0.4 of its atom's shortest bond.", "A label such as Hf7 counts that element's sites, in the structure's order.", "The values with spin–orbit coupling rest on a further run, with no atom moved and the spins started along c. All the others leave it out.", "The polarisation is averaged over about 0.1 eV."], "caution": "Some of these results are doubtful; see the notes after them.", "structure": {"cell": {"a": 3.53, "b": 18.579, "c": 23.04}, "sites": [["Hf", "2a", 0, 0, 0], ["Hf", "4g", 0, 0.4165, 0], ["Hf", "4j", 0.5, 0, 0.2154], ["Hf", "4j", 0.5, 0, 0.3526], ["Hf", "8l", 0, 0.1315, 0.3912], ["Hf", "8l", 0, 0.1333, 0.1827], ["Hf", "8l", 0, 0.2457, 0.071], ["Hf", "8l", 0, 0.3136, 0.2155], ["Hf", "8l", 0, 0.4065, 0.4196], ["P", "4g", 0, 0.1386, 0], ["P", "4h", 0, 0.191, 0.5], ["P", "4i", 0, 0, 0.1246], ["P", "4i", 0, 0, 0.4392], ["P", "8l", 0, 0.0762, 0.2854], ["P", "8l", 0, 0.2689, 0.3436]], "relaxed_in": "r²SCAN", "starting_structure": "a calculated one from the Materials Project"}, "values": {"magnetic_order": "ferromagnetic", "kind_of_order_is_decided_in_this_method": false, "net_moment_μB_per_formula_unit": 0.77, "magnetisation_T": 0.012, "site_moments_μB": {"Hf7": 0.04}, "spin_polarisation_at_fermi_level_percent": 3, "with_spin_orbit": {"net_spin_moment_μB_per_formula_unit": 0.75}, "without_it_on_the_same_k_points": {"net_spin_moment_μB_per_formula_unit": 0.81}}, "ground_state": {"method": "r²SCAN", "program": "dft", "energy_above_hull_meV_per_atom": 19}, "notes_on_the_results": {"notes": ["The magnetic order is undecided, since a rougher run with opposed spins, which are slight within the atomic spheres, ended near or below parallel spins and wasn't followed up. The values are for the lowest of the other states. DFT often gives a metal weak moments that the real one lacks, so this one's may not be real.", "No state is clearly lower than this one, of those found from eight collinear starts. One rougher run, whose opposed spins are slight within the atomic spheres, ended 0.9 meV per magnetic atom above parallel spins, and isn't counted among the other states. The atoms that count as magnetic here are 30% of the Hf."]}}